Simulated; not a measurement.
{"formula": "SrS", "space_group": "Fm-3m", "property": "electronic permittivity and Born charges", "method": {"name": "HSE06 perturbation theory, with the ions held, on the structure from r²SCAN+rVV10", "program": "dft", "known_error": "In our tests of HSE06 on 19 crystals without moments, the electronic permittivity was typically 2% from the measured one, and at worst 35% too low."}, "notes": ["The indices and the reflectance, at normal incidence, hold well below the gap and above the vibrations, and the polarisability is by Clausius and Mossotti's relation.", "The structure's stability wasn't tested in HSE06.", "The remaining notes are on the crystal's structure and ground state.", "The gap in r²SCAN+rVV10 is typically 20 to 30% too narrow, by our tests."], "values": {"electronic_permittivity": 4.21, "refractive_index": 2.05, "principal_refractive_indices": [2.052, 2.052, 2.052], "birefringence": 0.0, "reflectance_below_the_gap": 0.119, "electronic_polarisability_Å3_per_formula_unit": 6.72, "electronic_permittivity_tensor": [[4.21, 0, 0], [0, 4.21, 0], [0, 0, 4.21]], "born_charges_e": [{"site": "Sr", "mean": 2.35}, {"site": "S", "mean": -2.35}]}, "measured": ["The measured refractive index is 2.107, for light of 589 nm, at room temperature (quoted by Wikipedia).", "An index that is measured with visible or near-infrared light lies above its long-wavelength limit, and the more so the nearer the light is to the gap.", "Measured: electronic permittivity 4.36 (rock-salt).", "Measured: electronic permittivity 4.4 (rock-salt).", "Measured: refractive index 2.11 (at 590 nm).", "Measured: refractive index 2.107 (at 589 nm, 298 K)."], "structure": {"cell": {"a": 6.017}, "sites": [["Sr", "4a", 0, 0, 0], ["S", "4b", 0.5, 0.5, 0.5]], "relaxed_in": "r²SCAN+rVV10", "starting_structure": "a measured one from the Crystallography Open Database"}, "ground_state": {"method": "r²SCAN+rVV10", "program": "dft", "energy_above_hull_meV_per_atom": 0, "magnetic_order": "none"}, "run_times": {"this_property": ["HSE06 single point (2 atoms, 4×4×4 k-mesh): 2 s on 16 vCPUs (Intel Xeon).", "HSE06 DFPT permittivity and Born charges with their ground state (2 atoms, 4×4×4 k-mesh, 4×4×4 k-mesh for the field's response in a reduced basis, 3×3×3 k-mesh for the exact exchange in that response): 37 s on 16 vCPUs (Intel Xeon).", "Together these used 10 vCPU-minutes."]}}